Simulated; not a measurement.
{"formula": "La4AsTe3", "space_group": "Cmmm", "property": "electric field gradients and quadrupole couplings", "method": {"name": "r²SCAN+rVV10", "program": "dft", "known_error": "In our tests on 74 crystals, 83 quadrupole couplings of various elements lay typically 10% from the measured ones, and within 25% four times in five, though small ones can be far off."}, "notes": ["The gradients are for atoms at rest. Vzz is the tensor's principal value of largest size. A coupling is the size of eQVzz/h, for the isotope's tabulated quadrupole moment Q (Stone, IAEA, INDC(NDS)-0833, 2021). A site's number counts its element's sites in the structure's order.", "Spin–orbit coupling is left out, which can move the gradients at and beside Te. In our tests it moved some heavy elements' by next to nothing, and Bi's in Bi₂Se₃ by over half."], "caution": "Some of these results are doubtful; see the notes after them.", "structure": {"cell": {"a": 9.102, "b": 12.792, "c": 4.493}, "sites": [["La", "4g", 0.2717, 0, 0], ["La", "4j", 0, 0.2624, 0.5], ["As", "2c", 0.5, 0, 0.5], ["Te", "2d", 0, 0, 0.5], ["Te", "4e", 0.25, 0.25, 0]], "relaxed_in": "r²SCAN+rVV10", "starting_structure": "a calculated one from the Alexandria database"}, "values": {"sites": {"La1": {"Vzz_1e21_V_per_m2": 1.55, "asymmetry": 0.11, "isotope": "139La", "quadrupole_coupling_size_MHz": 7.7, "highest_NQR_line_MHz": 1.65}, "La2": {"Vzz_1e21_V_per_m2": -1.66, "asymmetry": 0.28, "isotope": "139La", "quadrupole_coupling_size_MHz": 8.28, "highest_NQR_line_MHz": 1.76}, "As": {"Vzz_1e21_V_per_m2": 0.57, "asymmetry": 0.79, "Vzz_axis": "along a", "isotope": "75As", "quadrupole_coupling_size_MHz": 4.27, "highest_NQR_line_MHz": 2.34}, "Te1": {"Vzz_1e21_V_per_m2": 0.89, "asymmetry": 0.85}, "Te2": {"Vzz_1e21_V_per_m2": -0.63, "asymmetry": 0.2}}}, "ground_state": {"method": "r²SCAN+rVV10", "program": "dft", "energy_above_hull_meV_per_atom": 3, "magnetic_order": "none"}, "notes_on_the_results": {"notes": ["At As, a coarser mesh of k-points changes the gradient by 9%.", "By Löwdin's projections, As's p orbital along the axis of Vzz holds 1.32 electrons, and the two across it 1.30 each on average. These counts move charge from anions to cations, so they compare only between sites with like neighbours, and to about 0.03 electron. In our tests an imbalance of under 0.2 electron followed the gradient poorly.", "At La1, La2, Te1 and Te2, a coarser mesh of k-points may change the gradient by up to a quarter, or by 0.04 × 10²¹ V/m² where it is small.", "Where the asymmetry is near 1, Vzz's sign and axis say little."]}, "run_times": {"this_property": ["r²SCAN+rVV10 single point with electric field gradients, 2 runs (8 atoms): 24 s (686 k-points) and 35 s (1,458 k-points) on 16 vCPUs (AMD EPYC).", "r²SCAN+rVV10 single point (8 atoms, 336 k-points): 20 s on 16 vCPUs (AMD EPYC).", "Together these used 21 vCPU-minutes."]}}